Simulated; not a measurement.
{"formula": "Ni4Au", "space_group": "I4/m", "property": "relaxed structure and formation energy", "method": {"name": "r²SCAN", "program": "our DFT code", "known_error": "On magnetic metals in our tests, it missed measured formation enthalpies by 0.08 eV per atom and volumes by 2% on average. Its competing phases and elements may have used any of our builds. Put on one zero, their energies agreed within 0.13 meV per atom in nine of ten, but about one magnetic run in fifty ended in another state."}, "notes": ["A learned potential took the relaxation's first steps, and DFT finished it. No distortion of lower symmetry was looked for, except any that an order of spins or orbitals brings, so the crystal may be unstable against one.", "The values with spin–orbit coupling rest on a further run, with no atom moved and the spins started along c. All the others leave it out. In our tests on six compounds, our DFT code and VASP differed by 0.01 eV per atom on average in the coupling's effect on the formation energy.", "The hull is built from a list of measured and predicted phases of these elements, in the same method. Most of those were relaxed by a learned potential and then loosely by DFT, which in a few left the potential's cell as it was.", "In our tests the cohesive energies of 22 transition metals missed by 0.4 eV per atom on average, and a compound carries its elements' errors in proportion.", "The states at the Fermi level are averaged over about 0.1 eV.", "The formation energy is relative to ferromagnetic fcc Ni and fcc Au.", "Our list of phases has no other structure of this formula, so none was compared.", "r²SCAN can give a metal moments that are too large, or that the real one lacks, and can choose the wrong order."], "values": {"formation_energy_eV_per_atom": 0.096, "energy_above_hull_meV_per_atom": 96, "cohesive_energy_eV_per_atom": 4.31, "band_gap_eV": 0.0, "states_at_fermi_level_per_eV_per_atom": 1.27, "unenhanced_sommerfeld_coefficient_mJ_per_K2_per_mol_of_atoms": 2.99, "density_g_per_cm3": 11.97, "volume_Å3_per_atom": 11.98, "magnetic_order": "ferromagnetic", "kind_of_order_is_decided_in_this_method": true, "net_moment_μB_per_formula_unit": 2.89, "formation_energy_with_spin_orbit_eV_per_atom": 0.08, "band_gap_with_spin_orbit_eV": 0.0, "states_at_fermi_level_with_spin_orbit_per_eV_per_atom": 1.31, "dimensions_of_bonding": 3, "is_polar": false, "nearest_neighbours_Å": {"Ni–Ni": 2.43, "Ni–Au": 2.59}, "neighbours": {"Ni": "9 Ni at 2.43 to 2.65 Å and 3 Au (1 at 2.59 and 2 at 2.60 Å) [cuboctahedron]", "Au": "12 Ni (4 at 2.59 and 8 at 2.60 Å) [cuboctahedron]"}, "shortest_distances_of_other_pairs_Å": {"Au–Au": 3.61}, "lowest_mixture_of_other_formulas": [{"formula": "Ni", "share_of_atoms": 0.8}, {"formula": "Au", "share_of_atoms": 0.2}], "energy_above_that_mixture_meV_per_atom": 96}, "structure": {"cell": {"a": 5.762, "c": 3.608}, "sites": [["Ni", "8h", 0.1896, 0.4068, 0], ["Au", "2a", 0, 0, 0]], "relaxed_in": "r²SCAN", "before_relaxation": {"source": "a calculated one from the Alexandria database", "space_group": "I4/m", "cell": {"a": 5.814, "c": 3.659}, "sites": [["Ni", "8h", 0.1907, 0.4062, 0], ["Au", "2a", 0, 0, 0]]}}, "repeats": [{"of": "relaxation and ground state", "report": ["VASP relaxed Ni₄Au again in r²SCAN, from our DFT code's structure but with its own starting spins, with VASP's own PAW files and energies of the elements. Our DFT code's values are in brackets.", "It has space group I4/m, with a = 5.759 Å (5.762 Å), c = 3.610 Å (3.608 Å), and no atom shifted by more than 0.002 Å within the cell.", "Formation energy: 0.101 eV per atom (0.096).", "Volume: 11.97 Å³ per atom (11.98).", "Gap: 0.00 eV (0.00).", "Net moment: 2.89 μB per formula unit (2.89).", "Largest site moment: 0.78 μB (0.78).", "Magnetism: ferromagnetic, with a net moment of 2.89 μB per formula unit (μ₀M = 0.562 T). The moments within atomic spheres, whose radii are about 0.4 of each atom's shortest bond and so grow with it, are Ni 0.78, Au 0.05 μB.", "This is the lowest state found from 11 collinear starts. On the structure relaxed from parallel spins, rougher runs with fewer k-points give the states these energies in meV per Ni, by the share of Ni–Ni pairs that are opposed: parallel, 0; none at 2.44 Å, none at 2.49 Å and all at 2.64 Å, +48; none at 2.44 Å, half at 2.49 Å and half at 2.64 Å, +50; half at 2.44 Å, half at 2.49 Å and half at 2.64 Å (0.5 to 0.7 μB on Ni), +64; all at 2.44 Å, half at 2.49 Å and half at 2.64 Å (0.4 to 0.7 μB on Ni), +71. With each relaxed and with the full k-points, the best other state lies 42 meV per Ni higher. The list leaves out further states, from +79 up."], "run_times": {"this_calculation": ["The learned potential PET-OMat, finite-difference Hessian to precondition DFT's relaxation, 5 runs: from 10 s (5 atoms) to 13 s (10 atoms) on 4 vCPUs, summing to 61 s."]}}], "run_times": {"relaxation_and_ground_state": ["The learned potential PET-OMat, first guess at the structure, which DFT may not use (5 atoms): 7 s on 4 vCPUs (Intel Xeon).", "Our DFT code, r²SCAN single point, 7 runs: from 8 s (5 atoms, 768 k-points, light settings) to 34 s (5 atoms, 768 k-points, spin-polarised, light settings) on 4 vCPUs (Intel Xeon), summing to 2.6 min.", "Our DFT code, r²SCAN single point, 4 runs (spin-polarised): from 14 s (10 atoms, 384 k-points, light settings) to 64 s (10 atoms, 800 k-points) on 16 vCPUs (Intel Xeon), summing to 2.1 min.", "Our DFT code, r²SCAN relaxation, 2 runs (spin-polarised, 5 steps): 28 s (5 atoms, 768 k-points) and 39 s (10 atoms, 320 k-points) on 16 vCPUs (Intel Xeon).", "Our DFT code, r²SCAN single point, 3 runs (spin-polarised, light settings): from 38 s (10 atoms, 384 k-points) to 2.4 min (5 atoms, 768 k-points) on 16 vCPUs (Intel Xeon), summing to 3.6 min.", "Our DFT code, r²SCAN single point with band energies (5 atoms, 1,440 k-points, bands at 537 k-points, spin-polarised): 24 s on 16 vCPUs (Intel Xeon).", "Our DFT code, r²SCAN single point with density of states (5 atoms, 375 k-points, 3,000-point k-mesh for the density of states, spin-polarised): 9 s on 16 vCPUs (Intel Xeon).", "Our DFT code, r²SCAN+SOC single point with density of states (5 atoms, 375 k-points, 3,000-point k-mesh for the density of states): 22 s on 16 vCPUs (Intel Xeon).", "Together these used 2.3 vCPU-hours."]}}